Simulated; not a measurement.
{"formula": "AgCd2GaO4", "space_group": "I-42m", "property": "Seebeck coefficient against doping and temperature", "of": {"carriers": "holes"}, "method": {"name": "Boltzmann equation at a constant relaxation time, on r²SCAN's bands with spin–orbit coupling", "program": "The DFT code and BoltzTraP2 26.3.1", "known_error": "In our tests on six undoped semimetals at 300 K, it had the wrong sign in four, and missed the measured coefficients by 9 to 177 μV/K. In later tests with the DFT code on ScAs and WSi₂, whose bands overlap by over 1 eV, it had the right signs, and missed their small coefficients by up to 7 μV/K. In our tests on 18 doped crystals with gaps under 1 eV in r²SCAN, it missed 76 measured coefficients by 24 μV/K in the median, and nine in ten by under 100."}, "notes": ["BoltzTraP2 interpolated the bands from 186 k-points that symmetry leaves distinct, and misses further points near the edges by about 1 meV.", "Each mass is that of one parabolic band with as many holes and the same conductivity or Seebeck coefficient. Those are of the holes alone, and count the undoped crystal's own among them.", "The values without an axis are for grains of all orientations side by side.", "While one sign of carrier conducts, the coefficient depends on how the relaxation time changes with energy, and not on its length. The second set of values has scattering in proportion to the density of states, which in doped crystals missed measurements by more, nearly always falling short, and sometimes had the wrong sign. Among undoped semimetals it had the measured sign in CoSi, NbP, NbAs, TaAs and ScAs, but on r²SCAN's bands not in Fe₂VAl.", "Doping only moves the Fermi level in the static crystal's bands, which is crude at 10²¹ per cm³. Phonon drag and polarons are left out, and whether the crystal can be so doped or so heated isn't calculated.", "The remaining notes are on the crystal's structure and ground state.", "r²SCAN puts Cu's and Ag's filled d levels too high, so such a compound's gap is typically 0.8 to 1.5 eV too narrow, and can close."], "caution": "Some of these results are doubtful; see the notes after them.", "structure": {"cell": {"a": 5.182, "c": 8.828}, "sites": [["Ag", "2a", 0, 0, 0], ["Cd", "4d", 0, 0.5, 0.25], ["Ga", "2b", 0, 0, 0.5], ["O", "8i", 0.2083, 0.2083, 0.382]], "relaxed_in": "r²SCAN", "starting_structure": "a calculated one, made by putting other elements into a structure from the Materials Project or the Crystallography Open Database and relaxing it with the learned potential PET-OMat"}, "values": {"net_doping_per_cm3": [1e+18, 1e+19, 1e+20, 1e+21], "seebeck_coefficient_microvolt_per_K": {"300 K": [-48, -29, 144, 172], "600 K": [-57, -52, 15, 186], "900 K": [-65, -63, -36, 143]}, "seebeck_coefficient_with_scattering_by_density_of_states_microvolt_per_K": {"300 K": [-40, -46, -87, -195], "600 K": [-38, -40, -58, -135], "900 K": [-38, -39, -50, -107]}, "seebeck_coefficient_by_axis_microvolt_per_K": {"a": {"300 K": [-30, 1, 205, 175], "600 K": [-42, -34, 63, 200], "900 K": [-52, -49, -6, 172]}, "c": {"300 K": [-75, -80, -85, 85], "600 K": [-83, -85, -95, 2], "900 K": [-89, -90, -98, -64]}}, "conductivity_over_relaxation_time_1e18_per_ohm_m_s": {"300 K": [1.8, 1.6, 1.7, 8.6], "600 K": [4.6, 4.4, 3.6, 8.3], "900 K": [7.9, 7.7, 6.5, 8.5]}, "conductivity_over_relaxation_time_by_axis_1e18_per_ohm_m_s": {"a": {"300 K": [1.7, 1.5, 2.0, 12], "600 K": [4.4, 4.2, 3.8, 12], "900 K": [7.7, 7.6, 6.7, 11]}, "c": {"300 K": [2.1, 1.9, 1.1, 0.92], "600 K": [5.0, 4.7, 3.3, 1.7], "900 K": [8.2, 8.0, 6.3, 3.0]}}, "undoped_seebeck_coefficient_microvolt_per_K": {"300 K": -50, "600 K": -57, "900 K": -65}, "undoped_seebeck_coefficient_with_scattering_by_density_of_states_microvolt_per_K": {"300 K": -39, "600 K": -37, "900 K": -38}, "undoped_seebeck_coefficient_by_axis_microvolt_per_K": {"a": {"300 K": -34, "600 K": -43, "900 K": -53}, "c": {"300 K": -74, "600 K": -82, "900 K": -89}}, "undoped_conductivity_over_relaxation_time_1e18_per_ohm_m_s": {"300 K": 1.9, "600 K": 4.6, "900 K": 7.9}, "undoped_conductivity_over_relaxation_time_by_axis_1e18_per_ohm_m_s": {"a": {"300 K": 1.7, "600 K": 4.4, "900 K": 7.7}, "c": {"300 K": 2.2, "600 K": 5.0, "900 K": 8.2}}, "undoped_carriers_of_each_sign_per_cm3": {"300 K": 1.1e+19, "600 K": 3.4e+19, "900 K": 6.9e+19}, "fermi_level_below_the_valence_band_top_eV": {"300 K": [-0.1, -0.09, -0.04, 0.03], "600 K": [-0.2, -0.19, -0.13, -0.01], "900 K": [-0.29, -0.28, -0.23, -0.07]}, "conductivity_mass_in_electron_masses": {"300 K": [3.2, 3.2, 3.2, 3.3], "600 K": [3.7, 3.7, 3.7, 3.8], "900 K": [4.2, 4.2, 4.2, 4.4]}, "seebeck_mass_in_electron_masses": {"300 K": [8.2, 8.2, 8.2, 7.9], "600 K": [6.4, 6.4, 6.3, 6.0], "900 K": [4.9, 4.9, 4.8, 4.6]}, "highest_power_factor_over_relaxation_time_1e10_W_per_m_K2_s": {"300 K": 25, "600 K": 29, "900 K": 17}, "doping_at_that_power_factor_per_cm3": {"300 K": 1e+21, "600 K": 1e+21, "900 K": 1e+21}, "seebeck_coefficient_at_that_power_factor_microvolt_per_K": {"300 K": 172, "600 K": 186, "900 K": 143}, "overlap_of_these_bands_eV": 0.02}, "ground_state": {"method": "r²SCAN", "program": "dft", "energy_above_hull_meV_per_atom": 80, "magnetic_order": "none"}, "notes_on_the_results": {"notes": ["The undoped crystal's own electrons and holes change the coefficient by 10 μV/K or more up to 10²⁰ per cm³ at 300 K, up to 10²¹ at 600 K and up to 10²¹ at 900 K, and the second set's often at heavier doping and lower temperature too. Those values, of which some even have their sign reversed, hang on the overlap, and on giving electrons and holes the same relaxation time. r²SCAN can close a real gap. HSE06 gives these bands a gap of 1.07 eV.", "The bands have an overlap of 0.02 eV, against a gap or overlap of under 0.05 eV without spin–orbit coupling. A narrow gap or an overlap can change much with the method, and these results with it.", "Within 0.3 eV of their top, the valence bands have maxima at a point near k = (0.58, 0, 0.01) (4 valleys, in one spin–orbit branch) and at a point near k = (0.55, 0, 0) (4 valleys, in one spin–orbit branch, 0.02 eV lower). Here k is in the reciprocal axes of the conventional cell. Valleys with a barrier of under 15 meV between them count as one. Where the coupling parts the spins, a valley that is named for a point may lie beside it.", "If the real crystal has a gap, even HSE06 may leave it too narrow or closed, since the structure was relaxed without one, which can move the bonds that set it.", "The undoped values hang on the overlap, and the coefficient above all on the assumption that electrons and holes have the same relaxation time.", "The highest power factor is sought among the dopings of 10¹⁷ to 10²¹ per cm³ that give the coefficient the carriers' own sign, and leave the Fermi level within 0.5 eV of the overlap. At 300, 600 and 900 K it is still rising at one of those limits."]}, "run_times": {"this_property": ["r²SCAN+SOC single point with band energies, 4 runs (8 atoms, 432 k-points): from 18 s (bands at 16 k-points) to 29 s (bands at 154 k-points) on 16 vCPUs (AMD EPYC), summing to 86 s.", "BoltzTraP2, band interpolation and Boltzmann transport (8 atoms, 10 bands, 186 irreducible k-points): 17 s on 4 vCPUs (AMD EPYC).", "BoltzTraP2, band interpolation and search for valleys (8 atoms, 10 bands, 186 irreducible k-points): 11 s on 4 vCPUs (AMD EPYC).", "Together these used 25 vCPU-minutes."]}}